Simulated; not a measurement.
{"formula": "Sc3CoC4", "space_group": "Immm", "property": "plasma frequency and Fermi velocity", "method": {"name": "r²SCAN", "program": "The DFT code and BoltzTraP2 26.3.1", "known_error": "In our tests on 28 metals, its plasma frequencies missed the measured ones by 13% in the median and were mostly too high, most of all in the magnets Fe and FeSn, at 1.7 and 2.6 times the measured."}, "notes": ["BoltzTraP2 interpolated the bands from 340 irreducible k-points. The sums over the Fermi surface are at 300 K, without spin–orbit coupling, averaged over magnetic domains. The plasma frequency is Drude's, unscreened. All electrons are taken to have one mean free path λ, which isn't calculated. Correlations that make electrons heavier are left out.", "These are the figures of the magnetic order that is given, and can change much with that order."], "caution": "The crystal's structure or ground state is in some doubt; see the notes after the results.", "values": {"plasma_frequency_eV": 2.32, "rms_fermi_velocity_1e5_m_per_s": 2.92, "resistivity_times_mean_free_path_1e-16_ohm_m2": 29.7, "lowest_plasma_frequency_eV": 1.31, "highest_plasma_frequency_eV": 2.71, "resistivity_times_mean_free_path_along_best_axis_1e-16_ohm_m2": 19.4, "resistivity_times_mean_free_path_along_worst_axis_1e-16_ohm_m2": 74.1}, "structure": {"cell": {"a": 3.431, "b": 4.317, "c": 11.916}, "sites": [["Sc", "2a", 0, 0, 0], ["Sc", "4j", 0.5, 0, 0.3117], ["Co", "2c", 0.5, 0.5, 0], ["C", "8l", 0, 0.3322, 0.3766]], "relaxed_in": "r²SCAN", "starting_structure": "a measured one from the Crystallography Open Database"}, "ground_state": {"method": "r²SCAN", "program": "dft", "energy_above_hull_meV_per_atom": 0, "magnetic_order": "antiferromagnetic"}, "notes_on_the_results": {"notes": ["The plasma frequency is 2.71 eV along b, 2.67 along a and 1.31 along c, with a root mean square of 2.32.", "The resistivity times λ is 19.4 × 10⁻¹⁶ Ω m² along b, 27.8 along a and 74.1 along c, with a harmonic mean of 29.7.", "The remaining notes are on the crystal's structure and ground state.", "DFT often gives a metal weak moments that the real one lacks, so this one's may not be real."]}, "run_times": {"this_property": ["r²SCAN single point with band energies, 3 runs (16 atoms, 576 k-points, spin-polarised): from 58 s (bands at 340 k-points) to 75 s (bands at 320 k-points) on 16 vCPUs (AMD EPYC), summing to 3.3 min.", "BoltzTraP2, band interpolation and Boltzmann transport, 2 runs (16 atoms, 10 bands): 4 s (125 irreducible k-points) and 4 s (340 irreducible k-points) on 4 vCPUs (Intel Xeon).", "Together these used 54 vCPU-minutes."]}}